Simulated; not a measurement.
{"property": "energy of a planar fault", "host": "GaSb", "host_structure": "zinc-blende", "fault": "extrinsic stacking fault on (1 1 1)", "series": ["The extrinsic stacking fault on (1 1 1) in zinc-blende crystals", "Planar faults in zinc-blende GaSb"], "definition": "The energy is the excess over the perfect crystal, for each unit of the fault's area.", "method": "r²SCAN, with plane waves and PAW, in a periodic cell of 32 atoms with no vacuum, and one fault in its 57 Å. The stacking defines the structure, so none was searched for. The atoms and the cell relaxed along the normal, keeping the threefold symmetry. The plane waves faded out smoothly about a cutoff of 360 eV, with Gaussian smearing of 0.01 eV, and energies are taken to zero width. It was relaxed on 6×6×1 k-points, and its energy is on 11×11×1. The DFT code's search for lower electronic states ran on each final structure, and included magnetic ones. HSE06, PBEsol and LDA repeated it as single points on r²SCAN's structures, at 300, 300 and 300 eV. The structures were scaled by 0.997 for PBEsol and 0.986 for LDA, which brings the pure host to that functional's own volume. HSE06 took the coarser mesh, and its energies add r²SCAN's change from that to the finer one. TASK gave band edges alone. There is no spin–orbit coupling, and no vibration or temperature. Neighbours are listed out to 3.24 Å, or to 1.22 times the nearest one's distance if that is more.", "known_errors": "Against measured intrinsic, I2 and single Shockley faults in 20 semiconductors, the median error was 10% (6 mJ/m²) in r²SCAN, 11% in HSE06, 18% in PBEsol and 29% in LDA. r²SCAN missed by a factor of 1.7 to 4.6 in ZnO, where it was low, and in GaN, InN, BeO, ZnS and ZnSe, where it was high. Other stackings' energies weren't checked. Cells half as long again moved 14 faults' energies by 1.2 mJ/m² (0.5%) on average, and at most by 9 (2.5%).", "fault_energy_mJ_per_m2": {"r2SCAN": 46.3, "HSE06": 41.3, "PBEsol": 42.8, "LDA": 44.4}, "agreement": "The methods agree on the sign. They span 5, or 11% of their mean size.", "band_edges": {"about": "These are one-electron levels of the repeated cell, with no exciton. Each shift is from the perfect crystal's edge, aligned by the atoms' potentials midway between faults, and a narrowing over the gap means that the bands overlap. r²SCAN looked for the edges at the crystal's valleys and along lines of the plane's zone, and the other functionals took its best k-points, which are in the cell's first two reciprocal vectors. A share is a level's within 6 Å of a fault's middle, where 25% of the atoms lie. A level that the fault binds weakly or repels depends on the faults' spacing, and on the field that their steps of potential leave between them. A shift away from the gap comes from the repetition, and a lone fault has none. Against 12 measured falls of an exciton's energy at stacking faults, HSE06's narrowing had a median error of 23% (0.03 eV). It was within 15% for six of seven faults in 4H-SiC and 78% too large for the (4,1) fault, and 31 to 52% too small in GaN, ZnO and GaAs. Other boundaries' levels weren't checked. Cells half as long again moved five narrowings by 0.02 eV (14%) on average, and more than doubled 3C-SiC's, which is polar.", "HSE06": {"perfect_gap_eV": 0.764, "narrowing_eV": 0.0, "last_filled_level": {"shift_eV": 0.012, "share_near_a_fault": 0.5, "k_in_the_plane": [0.0, 0.0]}, "first_empty_level": {"shift_eV": 0.012, "share_near_a_fault": 0.22, "k_in_the_plane": [0.0, 0.0]}}, "r2SCAN": {"perfect_gap_eV": 0.42, "narrowing_eV": 0.009, "last_filled_level": {"shift_eV": 0.021, "share_near_a_fault": 0.49, "k_in_the_plane": [0.0, 0.0]}, "first_empty_level": {"shift_eV": 0.012, "share_near_a_fault": 0.22, "k_in_the_plane": [0.0, 0.0]}}, "TASK": {"perfect_gap_eV": 0.866, "narrowing_eV": 0.007, "last_filled_level": {"shift_eV": 0.017, "share_near_a_fault": 0.46, "k_in_the_plane": [0.0, 0.0]}, "first_empty_level": {"shift_eV": 0.011, "share_near_a_fault": 0.22, "k_in_the_plane": [0.0, 0.0]}}, "agreement_on_the_narrowing": "Every method is within 0.01 of zero."}, "rise_in_an_electron's_potential_energy_across_the_fault_towards_the_cation_face_eV": {"r2SCAN": -0.017, "HSE06": -0.015, "PBEsol": -0.017, "LDA": -0.019}, "at_the_fault_r2SCAN": {"energy_for_each_cell_of_the_plane_meV": 47.0, "area_of_that_cell_ang2": 16.28, "on_the_coarser_mesh_mJ_per_m2": 45.3, "expansion_along_the_normal_ang": 0.024, "before_relaxing_mJ_per_m2": 48.0, "layers_by_cubic_or_hexagonal_stacking": "ccccccchchcccccc", "nearest_inequivalent_atoms": [{"element": "Ga", "height_ang": -4.88, "stacking": "hexagonal", "neighbours_ang": "3 Sb at 2.657, 1 Sb at 2.672", "bader_charge_e": 0.38}, {"element": "Sb", "height_ang": -2.21, "stacking": "hexagonal", "neighbours_ang": "3 Ga at 2.656, 1 Ga at 2.672", "bader_charge_e": -0.38}, {"element": "Ga", "height_ang": -1.33, "stacking": "cubic", "neighbours_ang": "1 Sb at 2.651, 3 Sb at 2.656", "bader_charge_e": 0.38}, {"element": "Sb", "height_ang": 1.33, "stacking": "cubic", "neighbours_ang": "1 Ga at 2.651, 3 Ga at 2.656", "bader_charge_e": -0.38}, {"element": "Ga", "height_ang": 2.21, "stacking": "hexagonal", "neighbours_ang": "3 Sb at 2.656, 1 Sb at 2.671", "bader_charge_e": 0.38}, {"element": "Sb", "height_ang": 4.88, "stacking": "hexagonal", "neighbours_ang": "3 Ga at 2.656, 1 Ga at 2.671", "bader_charge_e": -0.38}]}, "perfect_crystal_r2SCAN": {"space_group": "F-43m (216)", "unstrained_cell_to_which_the_indices_refer": {"a_ang": 6.132, "b_ang": 6.132, "c_ang": 6.132, "alpha": 90.0, "beta": 90.0, "gamma": 90.0}, "bulk_modulus_at_fixed_shape_and_sites_GPa": 54, "unstrained_gap_eV": 0.42, "atoms": [{"element": "Sb", "neighbours_ang": "4 Ga at 2.655", "bader_charge_e": -0.38}, {"element": "Ga", "neighbours_ang": "4 Sb at 2.655", "bader_charge_e": 0.38}]}, "structure_r2SCAN": {"space_group": "P3m1 (156)", "cell_ang": [[4.336, 0.0, 0.0], [2.168, 3.755, 0.0], [0.0, 0.0, 56.674]], "atoms_ang": ["Ga 0.000 0.000 -0.012", "Sb 0.000 0.000 2.644", "Ga 4.336 2.504 3.528", "Sb 4.336 2.504 6.184", "Ga 2.168 1.252 7.068", "Sb 2.168 1.252 9.724", "Ga 0.000 0.000 10.607", "Sb 0.000 0.000 13.263", "Ga 4.336 2.504 14.147", "Sb 4.336 2.504 16.803", "Ga 2.168 1.252 17.687", "Sb 2.168 1.252 20.343", "Ga 0.000 0.000 21.226", "Sb 0.000 0.000 23.881", "Ga 4.336 2.504 24.769", "Sb 4.336 2.504 27.441", "Ga 0.000 0.000 28.328", "Sb 0.000 0.000 30.980", "Ga 2.168 1.252 31.868", "Sb 2.168 1.252 34.539", "Ga 0.000 0.000 35.427", "Sb 0.000 0.000 38.080", "Ga 4.336 2.504 38.963", "Sb 4.336 2.504 41.619", "Ga 2.168 1.252 42.503", "Sb 2.168 1.252 45.159", "Ga 0.000 0.000 46.043", "Sb 0.000 0.000 48.699", "Ga 4.336 2.504 49.582", "Sb 4.336 2.504 52.238", "Ga 2.168 1.252 53.122", "Sb 2.168 1.252 55.778"]}, "run_times": ["r²SCAN relaxation of the perfect crystal, in the DFT code (2 atoms): 9 s on 8 vCPUs (AMD EPYC).", "r²SCAN relaxation of a fault, with single points of it and of the perfect crystal, in the DFT code (32 atoms): 244 s on 16 vCPUs (AMD EPYC).", "HSE06 single points on r²SCAN's structures, in the DFT code (32 atoms): 411 s on 16 vCPUs (AMD EPYC).", "PBEsol search for the perfect crystal's volume, in the DFT code (2 atoms): 5 s on 8 vCPUs (AMD EPYC).", "PBEsol single points on r²SCAN's structures, in the DFT code (32 atoms): 194 s on 16 vCPUs (AMD EPYC).", "LDA search for the perfect crystal's volume, in the DFT code (2 atoms): 4 s on 8 vCPUs (AMD EPYC).", "LDA single points on r²SCAN's structures, in the DFT code (32 atoms): 93 s on 16 vCPUs (AMD EPYC).", "TASK single points on r²SCAN's structures, in the DFT code (32 atoms): 404 s on 16 vCPUs (Intel Xeon 6975P-C)."]}